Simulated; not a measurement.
{"formula": "Ti4Fe7Ge6", "space_group": "Im-3m", "property": "Bader charges", "method": {"name": "r²SCAN, with Bader's analysis of the density", "program": "our DFT code", "known_error": "In our tests on over 100 crystals, our DFT code's and VASP's mean charges of an element differed by 0.01 e in the median, and by about 0.3 e at most, in perchlorates, where our DFT code's match a calculation with all the electrons."}, "notes": ["Sites are numbered by element in the order of the structure's list, and are given only where an element's atoms differ by 0.05 e or more.", "A range is over the atoms of one site, which the magnetic order or its distortion makes unlike.", "A Bader charge is not an oxidation state: in a salt it's usually smaller, and in an alloy it also counts how the atoms share the space.", "Our own script averages the atoms' charges, and gives any maximum of the density on a bond between two like atoms of a non-metal or metalloid to those atoms.", "Electrons between the atoms, as in an electride, count as an atom's unless the density has a maximum there.", "The remaining notes are on the crystal's structure and ground state.", "r²SCAN puts the magnetic metals Cr, Fe and Co too low in energy beside many of their compounds, so one that has been made can seem unstable, most of all where that element is among its competing phases.", "r²SCAN can give a metal moments that are too large, or that the real one lacks, and can choose the wrong order."], "caution": "The crystal's structure or ground state is in some doubt; see the notes after the results.", "structure": {"cell": {"a": 7.753}, "sites": [["Ti", "8c", 0.25, 0.25, 0.25], ["Fe", "2a", 0, 0, 0], ["Fe", "12d", 0.25, 0, 0.5], ["Ge", "12e", 0.3072, 0, 0]], "relaxed_in": "r²SCAN", "starting_structure": "a guess, made by putting other elements into another crystal's structure, and relaxing or resizing it with learned potentials"}, "values": {"mean_charges_e": {"Ti": 1.37, "Fe": -0.17, "Ge": -0.71}, "charges_of_unlike_sites_e": {"Fe1": -0.06, "Fe2": {"from": -0.26, "to": -0.12}}, "mean_basin_volumes_Å3": {"Ti": 10.3, "Fe": 12.8, "Ge": 17.0}}, "ground_state": {"method": "r²SCAN", "program": "our DFT code", "energy_above_hull_meV_per_atom": 103, "magnetic_order": "ferrimagnetic", "kind_of_order_is_decided_in_this_method": false}, "notes_on_the_results": {"notes": ["The remaining notes are on the crystal's structure and ground state.", "The magnetic order is undecided, since the lowest states are too close to rank with confidence.", "In its magnetic order, a distortion strains the crystal by up to 0.5% and shifts atoms by up to 0.07 Å, which is averaged out in the structure that is given."]}, "run_times": {"this_property": ["Our DFT code, r²SCAN single point with Bader charges (17 atoms, 8×8×8 k-mesh, spin-polarised): 1.8 min on 16 vCPUs (Intel Xeon)."]}}